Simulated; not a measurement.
{"formula": "Cs2CeCl6", "space_group": "P-3m1", "property": "Seebeck coefficient against doping and temperature", "of": {"carriers": "holes"}, "method": {"name": "Boltzmann equation at a constant relaxation time, on HSE06's bands with spin–orbit coupling, as our own script fitted them to its levels and r²SCAN's", "program": "The DFT code and BoltzTraP2 26.3.1", "known_error": "In our only tests with gaps over 1 eV in r²SCAN, on three oxides and TiCoSb, whose gaps reach 2.2 eV, it fell short of all 14 measured coefficients, typically by a third."}, "notes": ["BoltzTraP2 interpolated the bands from 26 k-points that symmetry leaves distinct, and misses further points near the edges by about 3 meV.", "Each mass is that of one parabolic band with as many holes and the same conductivity or Seebeck coefficient.", "The values without an axis are for grains of all orientations side by side.", "While one sign of carrier conducts, the coefficient depends on how the relaxation time changes with energy, and not on its length. The second set of values has scattering in proportion to the density of states, which in doped crystals missed measurements by more, nearly always falling short, and sometimes had the wrong sign.", "Doping only moves the Fermi level in the static crystal's bands, which is crude at 10²¹ per cm³. Phonon drag and polarons are left out, and whether the crystal can be so doped or so heated isn't calculated.", "The remaining notes are on the crystal's structure and ground state.", "The gap of a halide in r²SCAN+rVV10 is typically 25 to 35% too narrow, by our tests."], "caution": "Some of these results are doubtful; see the notes after them.", "structure": {"cell": {"a": 7.43, "c": 5.969}, "sites": [["Cs", "2d", "1/3", "2/3", 0.2633], ["Ce", "1a", 0, 0, 0], ["Cl", "6i", 0.1696, 0.8304, 0.757]], "relaxed_in": "r²SCAN+rVV10", "starting_structure": "a calculated one from the Materials Project"}, "values": {"net_doping_per_cm3": [1e+18, 1e+19, 1e+20, 1e+21], "seebeck_coefficient_microvolt_per_K": {"300 K": [733, 535, 338, 150], "600 K": [812, 613, 415, 221], "900 K": [851, 652, 454, 257]}, "seebeck_coefficient_with_scattering_by_density_of_states_microvolt_per_K": {"300 K": [631, 433, 241, 88], "600 K": [767, 569, 372, 191], "900 K": [826, 628, 430, 238]}, "seebeck_coefficient_by_axis_microvolt_per_K": {"a": {"300 K": [737, 539, 343, 157], "600 K": [823, 625, 427, 233], "900 K": [860, 661, 463, 266]}, "c": {"300 K": [726, 527, 330, 138], "600 K": [788, 590, 391, 194], "900 K": [829, 631, 432, 235]}}, "conductivity_over_relaxation_time_1e18_per_ohm_m_s": {"300 K": [0.0064, 0.064, 0.62, 5.0], "600 K": [0.0037, 0.037, 0.37, 3.4], "900 K": [0.0029, 0.029, 0.29, 2.8]}, "conductivity_over_relaxation_time_by_axis_1e18_per_ohm_m_s": {"a": {"300 K": [0.006, 0.06, 0.58, 4.8], "600 K": [0.0038, 0.038, 0.37, 3.5], "900 K": [0.0031, 0.031, 0.31, 3.0]}, "c": {"300 K": [0.0071, 0.071, 0.69, 5.5], "600 K": [0.0037, 0.037, 0.36, 3.2], "900 K": [0.0026, 0.026, 0.25, 2.3]}}, "fermi_level_below_the_valence_band_top_eV": {"300 K": [-0.16, -0.1, -0.04, 0.03], "600 K": [-0.38, -0.26, -0.14, -0.02], "900 K": [-0.62, -0.44, -0.26, -0.08]}, "conductivity_mass_in_electron_masses": {"300 K": [4.4, 4.4, 4.5, 5.6], "600 K": [7.5, 7.5, 7.6, 8.3], "900 K": [9.7, 9.7, 9.7, 10]}, "seebeck_mass_in_electron_masses": {"300 K": [6.4, 6.4, 6.4, 6.1], "600 K": [5.9, 5.9, 5.9, 5.7], "900 K": [5.3, 5.3, 5.3, 5.2]}, "highest_power_factor_over_relaxation_time_1e10_W_per_m_K2_s": {"300 K": 12, "600 K": 16, "900 K": 18}, "doping_at_that_power_factor_per_cm3": {"300 K": 6e+20, "600 K": 1e+21, "900 K": 1e+21}, "seebeck_coefficient_at_that_power_factor_microvolt_per_K": {"300 K": 186, "600 K": 221, "900 K": 257}, "gap_of_these_bands_eV": 3.09}, "ground_state": {"method": "r²SCAN+rVV10", "program": "dft", "energy_above_hull_meV_per_atom": 0, "magnetic_order": "none"}, "notes_on_the_results": {"notes": ["The bands are r²SCAN's, corrected by a fit to HSE06's own levels at 35 k-points. Near the edges the fit misses a point that is left out of it by about 4 meV, on average.", "The bands have a gap of 3.09 eV, against a gap of 1.78 eV in r²SCAN with spin–orbit coupling. HSE06 places f bands only roughly, so these results would be unreliable if the narrow f bands of Ce lay near a band edge, which this calculation doesn't tell.", "Within 0.3 eV of their top, the valence bands have maxima at Γ (one valley), at a point near k = (0, 0.28, 0.33) (6 valleys, 0.02 eV lower), at a point near k = (0, 0, 0.28) (2 valleys, 0.09 eV lower), at a point near k = (0, 0, 0.23) (2 valleys, 0.15 eV lower) and further off at other points. Here k is in the reciprocal axes of the conventional cell. Valleys with a barrier of under 15 meV between them count as one.", "The highest power factor is sought among the dopings of 10¹⁷ to 10²¹ per cm³ that give the coefficient the carriers' own sign, and leave the Fermi level within 0.5 eV of the gap. At 600 and 900 K it is still rising at one of those limits."]}, "run_times": {"this_property": ["r²SCAN single point, 2 runs (9 atoms): 14 s (36 k-points) and 25 s (175 k-points) on 4 vCPUs (AMD EPYC).", "r²SCAN single point with band energies, 2 runs (9 atoms, 36 k-points): 15 s (bands at 31 k-points) and 22 s (bands at 55 k-points) on 4 vCPUs (AMD EPYC).", "r²SCAN+SOC single point with band energies, 4 runs (9 atoms, 36 k-points): from 7 s (bands at 8 k-points) to 12 s (bands at 40 k-points) on 16 vCPUs, summing to 37 s.", "Gaussian-process model of a hybrid's correction to the bands, 3 runs: 1 to 2 s each on 4 vCPUs (AMD EPYC), summing to 4 s.", "HSE06+SOC single point with band energies, 2 runs (9 atoms, 36 k-points, light settings): 4.0 min (bands at 7 k-points) and 11 min (bands at 18 k-points) on 16 vCPUs (AMD EPYC).", "BoltzTraP2, band interpolation and Boltzmann transport (9 atoms, 19 bands, 26 irreducible k-points): 5 s on 4 vCPUs (AMD EPYC).", "BoltzTraP2, band interpolation and search for valleys (9 atoms, 19 bands, 26 irreducible k-points): 2 s on 4 vCPUs (AMD EPYC).", "Together these used 4.3 vCPU-hours."]}}